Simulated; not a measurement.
{"film": "amorphous SiOₓ with x = 1.5", "guest": "La", "charge": "+1", "method": "Plane-wave PAW DFT in our DFT code, at Γ, in fixed periodic cells with one added atom of the guest. Many starts were proposed by a learned potential, and r²SCAN found every structure here, with a cutoff of 330 eV, coarse grids and a held total spin. Energies are single points at those structures, with a free spin and the program's search for lower electronic states, in r²SCAN, r²SCAN+rVV10 and PBEsol at 570 eV, and in HSE06 and DD-PBE0 at 510 eV. (The cutoffs are smooth, and the program's warnings quote their upper ends, 10% higher.) Another method may prefer another site, spin or path than r²SCAN's. DD-PBE0 is PBE0 with 1/ε∞ of exact exchange, here 0.39. A full shell with a wide gap was tested for a magnetic state only in r²SCAN. There is no spin–orbit coupling, and no thermal or zero-point term. A cell's highest filled and lowest empty Kohn–Sham levels are given where they lie at the guest, shifted for its images, which can put them outside the gap.", "cells": "The film is modelled by 5 periodic cells, with no surface, which were chosen from 12 for a low energy and a wide gap. Each was built from chosen groups, with no dangling bond, by Wooten, Winer and Weaire's bond switching on our own rough springs, at a chosen 2.2 g/cm³, so its chemistry is assumed, and a deposited film has more defects. The learned potential PET-MAD-S 1.6 then relaxed each, with or without a brief anneal, and kept whichever of 60 or more local disturbances lowered it, and r²SCAN+rVV10 relaxed it to zero stress. This record uses 2 of them.", "check_against_measurements": "This film and charge haven't been checked. In the method's main check, which it missed, singly charged ions' barriers in SiO₂ and As₂Se₃ were about a quarter too low. Six looser comparisons were from 56% too low to 31% too high, and four disputed or doubtful measurements were missed by factors of 2 to 9.", "known_errors": "Cells' barriers scatter by a median 21% of their mean. A missed chain leaves a barrier too high, and a missed site too low. Searched twice as hard from another seed, 11 barriers under 2.8 eV moved by a mean of 7% (37% at worst). Higher ones are usually too high: 11 moved by a mean of 12% (39% at worst), mostly downwards. The RPA, at r²SCAN's structures, differed from 113 full shells' barriers by a mean of 4%, and VASP's r²SCAN from 14 barriers by 1%. In cells four times as large, 9 barriers at charge +1 moved by a mean of 1.4%, and 3 other saddles weren't found again. Real films have rarer and deeper traps, and other defects, than a few small cells do.", "film_alone": {"atoms_in_a_cell": {"Si": 44, "O": 66}, "density_g_per_cm3": 2.22, "r²SCAN_permittivity_at_Γ_as_a_median_of_three_cells": {"static": 4.45, "optical": 2.58}, "gap_at_Γ_eV": {"r²SCAN": 3.25, "r²SCAN+rVV10": 3.2, "PBEsol": 2.83, "HSE06": 4.02, "DD-PBE0": 5.84}}, "definitions": "A cell's barrier is the highest top on the lowest chain of hops found that takes the guest from its lowest site to a site at least 10 Å away, and counts from the lowest site. The search, in r²SCAN, pulled the guest from the low sites in many directions, ran elastic bands between some of them, converged the saddles that mattered, and relaxed to both sides of each. The other methods were run only at the first site and r²SCAN's one or two highest tops, so they can miss their own highest. It's that atom's own barrier, with no field and no other defect. The charge is the whole cell's, and the barrier has no correction for its images. The film's strain energy is that of its atoms as they stand, with the guest taken away, over the untouched film. Its lasting change compares the last site with the first, each emptied and relaxed. Two of the film's atoms count as bonded up to 0.33 Å over their covalent radii's sum, unless both are Si, Ge, B or P and they share two or more N, O or C neighbours. A bond is listed as broken or made only if their distance also changes by over 0.5 Å, and a metal's contacts with metals, Si or Ge aren't listed.", "this_charge's_mean_energy_over_the_stablest_at_mid-gap_eV": {"r²SCAN": 0.0, "HSE06": 0.0}, "mean_barrier_eV": {"r²SCAN": 1.94, "r²SCAN+rVV10": 1.92, "PBEsol": 1.73, "HSE06": 1.97, "DD-PBE0": 2.12}, "methods_spread_percent_of_r²SCAN's": 20, "methods_agree_on_the_cells'_order": true, "rates": {"about": "log₁₀ of the rate a second of such a move, from each method's mean barrier, with an assumed prefactor of 10¹³ a second, no field, and the film and the charge unchanged. An error of 0.2 eV is 1.5 powers of ten at 400 °C.", "100 °C": {"r²SCAN": -13.2, "r²SCAN+rVV10": -12.9, "PBEsol": -10.4, "HSE06": -13.6, "DD-PBE0": -15.6, "r²SCAN's_slowest_and_fastest_cells": [-21.7, -4.6]}, "400 °C": {"r²SCAN": -1.5, "r²SCAN+rVV10": -1.4, "PBEsol": 0.0, "HSE06": -1.7, "DD-PBE0": -2.9, "r²SCAN's_slowest_and_fastest_cells": [-6.2, 3.2]}}, "by_cell": {"cell 1": {"search": "8 paths that a learned potential proposed, 387 pulls (28 of them drawing together atoms of the film that had lost a bond) and 41 bands met 128 sites and 31 converged saddles, in 16,308 force calls, of which the last 7,560 gained little or nothing.", "barrier_eV": {"r²SCAN": 2.57, "r²SCAN+rVV10": 2.54, "PBEsol": 2.04, "HSE06": 2.52, "DD-PBE0": 2.6}, "r²SCAN": {"lowest_site": {"film's_bonds_changed": {"broken": {"Si–O": 2}, "made": {"Si–O": 1}}, "neighbours_Å": "O 2.07, O 2.62, O 2.67, O 2.87, O 2.93, Si 3.03", "cell's_moment_μB": 0, "highest_filled_level": {"over_the_film's_valence_edge_eV": -0.05, "share_on_the_guest": 0.08}, "lowest_empty_level": {"over_the_film's_valence_edge_eV": 2.33, "share_on_the_guest": 0.87}, "film's_strain_energy_eV": 6.17, "atoms_within_3.6_Å_of_the_guest_xyz": "O 0.88 -0.52 -1.80; O -2.37 0.42 -1.06; O 1.13 -2.05 1.28; O -0.22 -0.54 2.81; O 0.47 2.85 -0.50; Si -1.47 -2.59 -0.55; O -1.08 2.80 1.56; Si 1.04 -1.60 2.85; Si -2.99 -1.12 -1.41; Si 0.88 -1.61 -3.01; O -1.96 -2.76 1.05"}, "highest_top": {"distance_from_the_lowest_site_Å": 3.3, "film's_bonds_changed_since_then": {"made": {"Si–O": 2}}, "neighbours_Å": "O 2.29, O 2.46, O 2.53, O 2.71, O 2.79, O 2.90, O 2.96", "cell's_moment_μB": 0, "lowest_empty_level": {"over_the_film's_valence_edge_eV": 2.15, "share_on_the_guest": 0.81}, "film's_strain_energy_eV": 8.11, "atoms_within_3.6_Å_of_the_guest_xyz": "O 0.19 -2.09 -0.91; O -1.36 -0.07 -2.06; O -0.11 2.46 -0.58; O 0.61 -2.10 1.59; O -2.42 -1.39 -0.08; O 2.48 0.43 1.45; O 0.74 2.24 1.79; Si 1.73 -1.33 -2.02; Si 0.44 0.15 -3.11; Si 0.28 -3.13 0.31; Si -2.63 -1.07 -1.72; O -1.83 -1.76 2.35; Si 0.40 3.40 0.70; O 0.47 1.77 -3.02; Si -0.34 -1.95 2.98; Si 1.99 1.53 2.58"}, "hops": [{"top_eV": 2.18, "neighbours_at_the_top_Å": "O 2.37, O 2.52, O 2.55, Si 2.60, O 2.61, O 2.66, O 2.81", "next_site_eV": 1.57, "neighbours_there_Å": "O 2.24, O 2.57, O 2.60, O 2.67, O 2.83, Si 2.87, O 2.88, O 3.17", "guest_moves_Å": 3.2, "film's_largest_move_Å": 1.1, "lesser_sites_passed": 1}, {"top_eV": 2.57, "neighbours_at_the_top_Å": "O 2.29, O 2.46, O 2.53, O 2.71, O 2.79, O 2.90, O 2.96", "next_site_eV": 1.04, "neighbours_there_Å": "O 2.14, O 2.38, O 2.56, O 2.60, O 2.75", "guest_moves_Å": 1.3, "film's_largest_move_Å": 1.7}, {"top_eV": 2.03, "neighbours_at_the_top_Å": "O 2.43, O 2.63, O 2.70, O 2.80, O 2.83, O 2.90, O 2.94", "next_site_eV": 0.83, "neighbours_there_Å": "O 2.15, O 2.72, O 2.74, O 2.75, O 2.78, Si 2.80, O 3.10, O 3.18, O 3.20", "guest_moves_Å": 4.5, "film's_largest_move_Å": 1.5, "lesser_sites_passed": 4}, {"top_eV": 1.55, "neighbours_at_the_top_Å": "O 2.08, O 2.56, O 2.66, O 2.86, Si 2.89, O 2.95", "next_site_eV": 0.38, "neighbours_there_Å": "O 2.16, O 2.64, O 2.73, O 2.81, O 2.86, O 2.87, Si 2.99", "guest_moves_Å": 2.9, "film's_largest_move_Å": 0.9}, {"top_eV": 1.72, "neighbours_at_the_top_Å": "O 2.37, O 2.52, O 2.62, O 2.72, O 2.79, O 3.22", "next_site_eV": 1.11, "neighbours_there_Å": "O 2.08, O 2.51, O 2.64, O 2.73, O 2.75, O 3.12, Si 3.22", "guest_moves_Å": 1.2, "film's_largest_move_Å": 1.4}, {"top_eV": 2.1, "top_is": "the highest point of a pull or a band, as no saddle converged", "neighbours_at_the_top_Å": "O 2.09, O 2.57, O 2.71, O 2.86, Si 2.88, O 3.02, O 3.03", "next_site_eV": 1.04, "neighbours_there_Å": "O 2.14, O 2.38, O 2.56, O 2.60, O 2.75", "guest_moves_Å": 4.0, "film's_largest_move_Å": 1.4}], "film's_bonds_changed_at_the_end": {"broken": {"Si–O": 1}, "made": {"Si–O": 1}}, "lasting_change_in_the_film_eV": -0.97}}, "cell 2": {"search": "295 pulls and 33 bands met 86 sites and 18 converged saddles, in 12,141 force calls, of which the last 3,887 gained little or nothing.", "barrier_eV": {"r²SCAN": 1.3, "r²SCAN+rVV10": 1.31, "PBEsol": 1.42, "HSE06": 1.42, "DD-PBE0": 1.63}, "r²SCAN": {"lowest_site": {"film's_bonds_changed": {"broken": {"Si–O": 1}}, "neighbours_Å": "O 2.13, O 2.60, O 2.68, O 2.70, O 2.74, O 2.83, Si 3.10, O 3.13", "cell's_moment_μB": 0, "highest_filled_level": {"over_the_film's_valence_edge_eV": -0.34, "share_on_the_guest": 0.1}, "lowest_empty_level": {"over_the_film's_valence_edge_eV": 1.9, "share_on_the_guest": 0.56}, "film's_strain_energy_eV": 5.68, "atoms_within_3.6_Å_of_the_guest_xyz": "O 1.67 -0.84 1.02; O 0.84 -1.24 -2.13; O 1.73 1.10 -1.73; O -2.20 -1.22 -0.98; O -2.43 1.21 -0.37; O 1.79 2.11 0.62; Si -0.95 -2.64 1.32; O 0.05 2.88 -1.21; Si 1.62 2.55 -0.94; Si -3.24 -0.21 -0.20; Si 2.14 -0.43 2.50; Si 1.56 0.01 -2.95; Si -1.68 -2.84 -0.79; Si 0.46 -2.89 -1.93"}, "highest_top": {"distance_from_the_lowest_site_Å": 4.4, "film's_bonds_changed_since_then": {"broken": {"Si–O": 1}, "made": {"Si–Si": 1}}, "neighbours_Å": "O 1.84, O 2.65, O 2.83, O 2.84, O 2.97", "cell's_moment_μB": 0, "film's_strain_energy_eV": 7.98, "atoms_within_3.6_Å_of_the_guest_xyz": "O 1.18 -0.08 -1.42; O 0.79 -2.42 0.72; O -0.61 2.53 -1.13; O 1.74 2.24 -0.12; O -0.48 -2.51 -1.52; Si 0.95 3.04 -1.32; Si 0.38 -3.47 -0.51; O -3.48 0.38 0.56"}, "hops": [{"top_eV": 1.3, "neighbours_at_the_top_Å": "O 1.84, O 2.65, O 2.83, O 2.84, O 2.97", "next_site_eV": 0.72, "neighbours_there_Å": "O 1.95, O 2.72, O 2.83, O 2.84, O 2.91, O 2.94", "guest_moves_Å": 4.7, "film's_largest_move_Å": 6.5, "lesser_sites_passed": 1}, {"top_eV": 1.24, "neighbours_at_the_top_Å": "O 1.84, O 2.61, O 2.81, O 2.84", "next_site_eV": 0.6, "neighbours_there_Å": "O 1.89, O 2.80, O 2.81, O 2.81, O 3.05, O 3.19", "guest_moves_Å": 1.6, "film's_largest_move_Å": 5.3, "lesser_sites_passed": 1}, {"top_eV": 0.74, "top_is": "a site with next to no barrier beside it", "neighbours_at_the_top_Å": "O 1.99, O 2.56, O 2.63, O 2.78, O 2.97", "next_site_eV": 0.6, "neighbours_there_Å": "O 1.95, O 2.71, O 2.77, O 2.77, O 3.07, O 3.25", "guest_moves_Å": 0.1, "film's_largest_move_Å": 0.4, "lesser_sites_passed": 1}, {"top_eV": 0.79, "neighbours_at_the_top_Å": "O 1.95, O 2.66, O 2.69, O 2.78, O 3.03", "next_site_eV": 0.07, "neighbours_there_Å": "O 2.01, O 2.58, O 2.66, O 2.83, O 2.89, O 2.89, O 2.90, O 3.24", "guest_moves_Å": 2.5, "film's_largest_move_Å": 1.5, "lesser_sites_passed": 1}, {"top_eV": 0.49, "neighbours_at_the_top_Å": "O 2.06, O 2.37, O 2.60, O 2.67, O 2.84, O 2.89", "next_site_eV": 0.19, "neighbours_there_Å": "O 2.09, O 2.21, O 2.65, O 2.66, O 2.78, O 2.92", "guest_moves_Å": 1.8, "film's_largest_move_Å": 0.9}, {"top_eV": 0.91, "neighbours_at_the_top_Å": "O 2.11, O 2.17, O 2.53, O 2.56, O 2.81", "next_site_eV": 0.91, "neighbours_there_Å": "O 2.11, O 2.18, O 2.53, O 2.56, O 2.72", "guest_moves_Å": 1.7, "film's_largest_move_Å": 0.9}], "film's_bonds_changed_at_the_end": {"broken": {"Si–O": 2}, "made": {"Si–O": 1, "Si–Si": 1}}, "lasting_change_in_the_film_eV": -0.31}}}, "run_times": ["further relaxations at one charge, in r²SCAN at the searches' cutoff, in our DFT code, 2 runs (111 atoms): 2,200 to 2,463 s each on 8 vCPUs (AMD EPYC, Intel Xeon).", "a stretch of the search for hops, in r²SCAN at the searches' cutoff, in our DFT code, 6 runs (111 atoms): 316 to 7,871 s each on 16 vCPUs (AMD EPYC, Intel Xeon).", "searches for saddles and their ends with a learned potential, and not DFT, 2 runs (111 atoms): 642 to 661 s each on one shared H100.", "saddles from proposed paths, in r²SCAN at the searches' cutoff, in our DFT code (111 atoms): 9,709 s on 8 vCPUs (Intel Xeon).", "a stretch of the search for hops, in r²SCAN at the searches' cutoff, in our DFT code (111 atoms): 923 s on one H100.", "bands that could complete a lower chain, in r²SCAN at the searches' cutoff, in our DFT code (111 atoms): 77 s on one H100.", "single points in r²SCAN, with the search for lower states, in our DFT code, 8 runs (110 to 111 atoms): 76 to 1,123 s each on 8 vCPUs (AMD EPYC, AMD EPYC 9755, Intel Xeon).", "single points in r²SCAN, then r²SCAN+rVV10, then PBEsol, with the search for lower states, in our DFT code, 5 runs (111 atoms): 171 to 590 s each on 8 vCPUs (AMD EPYC, Intel Xeon).", "single points in HSE06, then DD-PBE0, with the search for lower states, in our DFT code, 5 runs (111 atoms): 28 to 53 s each on one H100.", "relaxations of the film with the guest taken out, in r²SCAN at the searches' cutoff, in our DFT code, 2 runs (110 atoms): 297 to 671 s each on 4 vCPUs (AMD EPYC, Intel Xeon)."]}